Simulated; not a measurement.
{"formula": "Bi2Se3", "space_group": "C2/m", "property": "point defect", "of": {"defect": "Se on Bi's site", "site": ["Bi", "4i", 0.2331, 0, 0.6989]}, "method": {"name": "DD-RSH-CAM supercell at one k-point, with the atoms held where r²SCAN+rVV10 left them after a search in PBEsol, and corrected for its size", "program": "VASP 6.6.1, with our DFT code for the band gap and the permittivities, our DFT code for the step to the valence-band top, and pydefect 0.10.1 for the correction", "known_error": "This sort of defect wasn't checked systematically, but donors' levels deeper than 0.1 eV were 0.4 eV from measured ones on average, and anion vacancies' 0.2 eV. Any check of this hybrid's levels against measurement, here or in the notes, used r²SCAN's step from the supercell's highest filled level to the valence-band top. None was repeated with the hybrid's own step, which is used here. That step is calculated in our DFT code, and is taken to be the same in VASP."}, "notes": ["The remaining notes are on the crystal's structure and ground state.", "The ground state's two gaps alone don't show whether spin–orbit coupling has inverted the bands.", "Without spin–orbit coupling, the gap in r²SCAN+rVV10 of a compound of Pb, Bi or Po can be far wider than the real one, as it is in PbTe and Bi₂Te₃.", "With spin–orbit coupling a gap in r²SCAN+rVV10 is usually too narrow, unless the bands are inverted, so it needn't be nearer the real one than the gap without."], "caution": "Some of these results are doubtful; see the notes after them.", "values": {"host_band_gap_eV": 0.8, "stable_charges": [1, -1], "further_charges_may_be_stable": true, "transition_levels": [{"charges": "+1/-1", "above_valence_band_eV": 0.74, "below_conduction_band_eV": 0.06}]}, "structure": {"cell": {"a": 14.923, "b": 4.044, "c": 9.557, "beta": 93.8}, "sites": [["Bi", "4i", 0.0217, 0, 0.2916], ["Bi", "4i", 0.2331, 0, 0.6989], ["Se", "4i", 0.1705, 0, 0.1391], ["Se", "4i", 0.3597, 0, 0.5049], ["Se", "4i", 0.4323, 0, 0.1439]], "relaxed_in": "r²SCAN+rVV10", "starting_structure": "a calculated one from the Materials Cloud three-dimensional crystals database, as copied in the data set Massive Atomic Diversity"}, "ground_state": {"method": "r²SCAN+rVV10", "program": "our DFT code", "energy_above_hull_meV_per_atom": 62, "magnetic_order": "none"}, "notes_on_the_results": {"notes": ["Charges from +1 to −1 were calculated, in a supercell of 50 atoms whose images lie 9.6 Å apart. There, at one mean-value k-point, away from Γ, VASP relaxed ten defect structures with PBEsol, and then, with r²SCAN+rVV10, the best at each charge that the defect held. A relaxation stops, often at its first step in the second functional, once it is predicted to gain under 4 meV more in the first or 8 meV in the second, and that gain is counted. One that runs out of steps may have up to 50 meV left. The size correction (after Kumagai and Oba) uses a static permittivity of 14 to 81 by axis. Of two sites it is on the one that is lowest at a charge of +1, by 0.03 eV in PBEsol. Its other charges were started only there, and on another site its levels may differ.", "VASP then ran DD-RSH-CAM on three of the defect's structures and on the perfect cell, with the atoms held. Those are the states that were stable in r²SCAN or might become so, and the hybrid hasn't tested any other charge. The valence-band top is the perfect cell's highest level, moved by DD-RSH-CAM's own step from its k-point to the true top, and the gap of 0.8 eV is DD-RSH-CAM's by our DFT code. These values leave out spin–orbit coupling, which narrows the ground state's gap by 0.23 eV. The step from the perfect cell's highest filled level to the valence-band top is 0.09 eV, by two DD-RSH-CAM runs in our DFT code on r²SCAN+rVV10's structures: the perfect supercell at its one k-point, and the crystal's own cell on a k-mesh. Having only one k-point shifts that level, usually downwards through the exact exchange, and counting the step from it cancels that error. DD-RSH-CAM's share of exact exchange falls from 100% at short range to 7% at long range, which is the inverse of the crystal's electronic permittivity, and is half way between at 0.4 Å.", "As the Fermi level rises through the gap, the defect's charge goes from +1 to −1. (+1/−1) lies 0.74 eV above the valence-band top and 0.06 eV below the conduction-band bottom. It takes more than one electron at once, but there the charge 0 lies 0.06 eV higher by a hydrogen-like estimate, so near that a negative U isn't shown.", "Counting from the valence-band top, the study from r²SCAN+rVV10's energies, in HSE06's gap of 0.8 eV, has (+1/−1) at 0.69 eV. That puts (+1/−1) 0.15 eV below HSE06's conduction-band bottom.", "At a charge of +1, it has 4 Se at 2.42 to 3.19 Å, where Bi had 5 Se at 2.73 to 3.07 Å (of which 1 Se is now 3.42 Å away), and lies 0.5 Å off the site, and one Se atom has moved 1.1 Å away from the defect's site. At a charge of −1, it has 2 Se at 2.39 to 2.46 Å, where Bi had 5 Se at 2.73 to 3.07 Å (of which 3 Se are now 3.35 to 3.41 Å away), and lies 0.9 Å off the site, and 2 Se atoms have moved 0.6 to 0.7 Å away from the defect's site.", "Places off the site weren't searched at a charge of +1, and so small an ion may lie lower at one. Only the nearest neighbours are listed, so longer bonds may be left out.", "The level (+1/−1) lies so near the conduction-band bottom that the charge −1 may not be stable.", "The remaining notes are on the crystal's structure and ground state.", "The crystal lies 62 meV per atom above another structure of this formula, a measured one (COD 9011965) in space group R-3m."]}, "run_times": {"this_property": ["Our DFT code, r²SCAN DFPT permittivity and Born charges with their ground state (10 atoms, 144 k-points, further k-points of its own for the field's response): 2.1 min on 16 vCPUs (AMD EPYC).", "Our DFT code, RPA@r²SCAN dielectric matrix at one q-point with its ground state (10 atoms, 3 k-points, 1,200 empty bands, 150 eV screening cutoff): 23 s on 16 vCPUs (AMD EPYC).", "Our DFT code, DD-RSH-CAM single point (10 atoms, 60 k-points): 2.3 min on 16 vCPUs (AMD EPYC).", "Our DFT code, DD-RSH-CAM's screened stand-in single point with band energies (10 atoms, 60 k-points, bands at 6 k-points): 3.8 min on 16 vCPUs (AMD EPYC).", "Our DFT code, r²SCAN single point, 2 runs (10 atoms): 9 s (40 k-points) and 14 s (144 k-points) on 4 vCPUs (AMD EPYC).", "Our DFT code, r²SCAN single point with band energies (10 atoms, 96 k-points, bands at 140 k-points): 14 s on 16 vCPUs (AMD EPYC).", "Our DFT code, r²SCAN single point with band energies, 5 runs (10 atoms): from 15 s (81 k-points, bands at 4 k-points) to 21 s (96 k-points, bands at 39 k-points) on 4 vCPUs (AMD EPYC), summing to 87 s.", "Our DFT code, HSE06 single point with band energies (10 atoms, 60 k-points, bands at 6 k-points): 3.0 min on 16 vCPUs (AMD EPYC).", "Our DFT code, r²SCAN DFPT Γ-point phonons, permittivity and Born charges with their ground state (10 atoms, 144 k-points, further k-points of its own for the field's response): 2.1 min on 16 vCPUs (AMD EPYC).", "pydefect, finite-size charge corrections, 11 runs: 2 to 4 s each on 4 vCPUs, summing to 32 s.", "Our DFT code, DD-RSH-CAM single point of the perfect supercell for the step to the valence-band top (50 atoms, 1 k-point): 18 s on 16 vCPUs (Intel Xeon).", "Our DFT code, DD-RSH-CAM single point with band edges for the step to the valence-band top (10 atoms, 84 k-points): 32 s on 16 vCPUs (Intel Xeon).", "Its runs, timed or not, include those on the perfect crystal, and the semilocal search for the defect's structures."]}}